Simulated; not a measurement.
{"formula": "NaMo2O2(PO4)(P2O7)", "space_group": "P2_1/c", "property": "electric field gradients and quadrupole couplings", "method": {"name": "r²SCAN+U (U = 2.7 eV on Mo)", "program": "dft", "known_error": "In our tests on 74 crystals, none a known magnet or with a U, 83 quadrupole couplings lay typically 10% from the measured ones, but small ones can be far off, and in four salts with nearly degenerate d orbitals Fe's Mössbauer splittings were mostly 1.6 to 3 times too large."}, "notes": ["The gradients are for atoms at rest. Vzz is the tensor's principal value of largest size. A coupling is the size of eQVzz/h, for the isotope's tabulated quadrupole moment Q (Stone, IAEA, INDC(NDS)-0833, 2021). A site's number counts its element's sites in the structure's order.", "The gradients are those of the magnetic state, whose order, uneven filling of the orbitals or slight distortion can give a site a gradient or an asymmetry that the structure's symmetry forbids. Where it makes a site's atoms differ, the largest is given. An NQR line leaves out the hyperfine field of that order, which would split it.", "The remaining notes are on the crystal's structure and ground state.", "The gap in r²SCAN+U may be too narrow, but a U on Mo or W can also open a gap in a crystal that is really a metal.", "r²SCAN+U can choose the wrong magnetic order, or give one to a crystal that really has none.", "A U can give moments to a compound with one d electron that really has none, as it does the metal SrVO₃, and VO₂, whose ions really pair."], "caution": "Some of these results are doubtful; see the notes after them.", "structure": {"cell": {"a": 6.389, "b": 22.419, "c": 8.621, "beta": 126.12}, "sites": [["Na", "4e", 0.0281, 0.1332, 0.207], ["Mo", "4e", 0.252, 0.7082, 0.0375], ["Mo", "4e", 0.4447, 0.0641, 0.7195], ["P", "4e", 0.0208, 0.099, 0.8008], ["P", "4e", 0.3605, 0.2035, 0.5878], ["P", "4e", 0.4677, 0.5823, 0.3455], ["O", "4e", 0.0553, 0.6602, 0.7897], ["O", "4e", 0.0644, 0.2068, 0.4573], ["O", "4e", 0.1319, 0.0581, 0.7256], ["O", "4e", 0.1891, 0.5667, 0.7014], ["O", "4e", 0.1805, 0.7236, 0.4418], ["O", "4e", 0.2439, 0.1113, 0.0238], ["O", "4e", 0.2745, 0.0633, 0.48], ["O", "4e", 0.3107, 0.6243, 0.1789], ["O", "4e", 0.3684, 0.5772, 0.4669], ["O", "4e", 0.4269, 0.1884, 0.4456], ["O", "4e", 0.4532, 0.1539, 0.7379], ["O", "4e", 0.4921, 0.0228, 0.2181], ["O", "4e", 0.4914, 0.238, 0.1889]], "relaxed_in": "r²SCAN+U (U = 2.7 eV on Mo)", "starting_structure": "a measured one from the Crystallography Open Database"}, "values": {"sites": {"Na": {"Vzz_1e21_V_per_m2": 0.99, "asymmetry": 0.3, "Vzz_axis": "at 88° to its shortest bond (to O)", "isotope": "23Na", "quadrupole_coupling_size_MHz": 2.5, "highest_NQR_line_MHz": 1.27}, "Mo1": {"Vzz_1e21_V_per_m2": -2.13, "asymmetry": 0.97, "isotope": "95Mo", "quadrupole_coupling_size_MHz": 1.13, "highest_NQR_line_MHz": 0.302}, "Mo2": {"Vzz_1e21_V_per_m2": 8.1, "asymmetry": 0.46, "isotope": "95Mo", "quadrupole_coupling_size_MHz": 4.31, "highest_NQR_line_MHz": 1.24}, "P1": {"Vzz_1e21_V_per_m2": 4.55, "asymmetry": 0.26}, "P2": {"Vzz_1e21_V_per_m2": -1.09, "asymmetry": 0.64}, "P3": {"Vzz_1e21_V_per_m2": 5.71, "asymmetry": 0.35}, "O1": {"Vzz_1e21_V_per_m2": 10.6, "asymmetry": 0.31, "isotope": "17O", "quadrupole_coupling_size_MHz": 6.56, "highest_NQR_line_MHz": 1.93}, "O2": {"Vzz_1e21_V_per_m2": 10.5, "asymmetry": 0.16, "isotope": "17O", "quadrupole_coupling_size_MHz": 6.47, "highest_NQR_line_MHz": 1.93}, "O3": {"Vzz_1e21_V_per_m2": 9.94, "asymmetry": 0.32, "isotope": "17O", "quadrupole_coupling_size_MHz": 6.15, "highest_NQR_line_MHz": 1.81}, "O4": {"Vzz_1e21_V_per_m2": 10.8, "asymmetry": 0.15, "isotope": "17O", "quadrupole_coupling_size_MHz": 6.67, "highest_NQR_line_MHz": 1.99}, "O5": {"Vzz_1e21_V_per_m2": -4.54, "asymmetry": 0.11, "isotope": "17O", "quadrupole_coupling_size_MHz": 2.81, "highest_NQR_line_MHz": 0.84}, "O6": {"Vzz_1e21_V_per_m2": 12.8, "asymmetry": 0.63, "isotope": "17O", "quadrupole_coupling_size_MHz": 7.9, "highest_NQR_line_MHz": 2.22}, "O7": {"Vzz_1e21_V_per_m2": -3.82, "asymmetry": 0.07, "isotope": "17O", "quadrupole_coupling_size_MHz": 2.37, "highest_NQR_line_MHz": 0.709}, "O8": {"Vzz_1e21_V_per_m2": 9.48, "asymmetry": 0.12, "isotope": "17O", "quadrupole_coupling_size_MHz": 5.87, "highest_NQR_line_MHz": 1.75}, "O9": {"Vzz_1e21_V_per_m2": 9.16, "asymmetry": 0.36, "isotope": "17O", "quadrupole_coupling_size_MHz": 5.67, "highest_NQR_line_MHz": 1.66}, "O10": {"Vzz_1e21_V_per_m2": 9.71, "asymmetry": 0.48, "isotope": "17O", "quadrupole_coupling_size_MHz": 6.01, "highest_NQR_line_MHz": 1.73}, "O11": {"Vzz_1e21_V_per_m2": 10.2, "asymmetry": 0.32, "isotope": "17O", "quadrupole_coupling_size_MHz": 6.3, "highest_NQR_line_MHz": 1.85}, "O12": {"Vzz_1e21_V_per_m2": 10.8, "asymmetry": 0.08, "isotope": "17O", "quadrupole_coupling_size_MHz": 6.69, "highest_NQR_line_MHz": 2.0}, "O13": {"Vzz_1e21_V_per_m2": 10.6, "asymmetry": 0.24, "isotope": "17O", "quadrupole_coupling_size_MHz": 6.57, "highest_NQR_line_MHz": 1.95}}}, "ground_state": {"method": "r²SCAN+U", "program": "dft", "energy_above_hull_meV_per_atom": 0, "magnetic_order": "ferrimagnetic"}, "notes_on_the_results": {"notes": ["Where the asymmetry is near 1, Vzz's sign and axis say little.", "The remaining notes are on the crystal's structure and ground state.", "Its opposed Mo moments are equal, as in an antiferromagnet, and it counts as ferrimagnetic only because no symmetry relates their sites.", "The electrons with a U may settle in several states, and this is the lowest that a search found in this cell."]}, "run_times": {"this_property": ["r²SCAN+U single point with electric field gradients (76 atoms, 40 k-points, spin-polarised): 4.9 min on 16 vCPUs (AMD EPYC)."]}}